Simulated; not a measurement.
{"formula": "Rb2Se3", "space_group": "Cmc2_1", "property": "surface energy and band edges", "of": {"face": "(0 0 1)", "terminations": ["half a plane of Se, with Rb at 1.33 Å beneath it as cut", "half a plane of Se, with Rb at 0.40 Å beneath it as cut"]}, "method": {"name": "r²SCAN+rVV10 on a slab", "program": "dft"}, "notes": ["The cut leaves half of one plane on each side, and a face that ends in a whole plane can have very different values.", "The slab's two sides differ, so its energy and stress are their means, and any pair of numbers is in the order of the terminations.", "The slab is bare and stoichiometric. A learned potential (PET-OMat) chose its cut."], "caution": "Some of these results are doubtful; see the notes after them.", "values": {"mean_surface_energy_J_per_m2": null, "ionisation_energy_eV": null, "electron_affinity_eV": null}, "structure": {"cell": {"a": 7.766, "b": 10.853, "c": 7.838}, "sites": [["Rb", "4a", 0, 0.0802, 0], ["Rb", "4a", 0, 0.402, 0.2209], ["Se", "4a", 0, 0.2893, 0.6699], ["Se", "8b", 0.2411, 0.3377, 0.8473]], "relaxed_in": "r²SCAN+rVV10", "starting_structure": "a measured one from the Crystallography Open Database", "slab": {"atoms": 60, "thickness_A": 23.5, "surface_cell": {"a": 6.67, "b": 12.85, "gamma": 100.6}}}, "ground_state": {"method": "r²SCAN+rVV10", "program": "dft", "energy_above_hull_meV_per_atom": 0, "magnetic_order": "none"}, "notes_on_the_results": {"notes": ["As cut, the slab has an electric field inside, from a polar cut or from charge that passes between its sides, and it wasn't relaxed. Another termination of this face needn't have one. Such a field tilts a slab's levels, and makes its energy depend on its thickness. So its figures are unreliable, and none is given as a value.", "The cut breaks 14.2 Rb–Se (3.37 to 4.23 Å) and 2.4 Se–Se (2.39 Å) bonds per nm², besides 8.3 Rb–Se (4.34 to 4.49 Å) contacts, for the two new faces together.", "The remaining notes are on the crystal's structure and ground state.", "At its size, the gap in r²SCAN+rVV10 is typically 20 to 40% too narrow, by our tests, and can be under half the real one."], "on_the_method": {"known_error": "None applies, since it gives no value."}}, "run_times": {"this_property": ["The learned potential PET-OMat, first guess at the structure, which DFT may not use (10 atoms): 9 s on 4 vCPUs (AMD EPYC).", "The learned potential PET-OMat, screening and relaxations of candidate slabs, 5 runs (at most 128 atoms): from 44 s (1 face) to 4.5 min (13 faces) on 16 vCPUs, summing to 11 min.", "r²SCAN+rVV10 relaxation in a fixed cell, 6 runs (cell with vacuum): from 24 s (20 atoms, 12 k-points, 5 steps) to 42 s (40 atoms, 9 k-points, 5 steps) on 16 vCPUs (AMD EPYC), summing to 3.4 min.", "r²SCAN+rVV10 single point, 23 runs: from 16 s (30 atoms, 9 k-points, cell with vacuum) to 12 min (100 atoms, 30 k-points, cell with vacuum) on 16 vCPUs (AMD EPYC), summing to 47 min.", "r²SCAN+rVV10 single point, 6 runs: from 25 s (10 atoms, 5×5×5 k-mesh) to 38 s (10 atoms, 105 k-points) on 4 vCPUs (AMD EPYC), summing to 3.1 min.", "r²SCAN+rVV10 single point with band energies, 3 runs (bands at 16 k-points, cell with vacuum): from 49 s (30 atoms, 20 k-points) to 81 s (40 atoms, 16 k-points) on 16 vCPUs (AMD EPYC), summing to 3.5 min.", "r²SCAN+rVV10 single point with band energies, 2 runs (10 atoms, bands at 1 k-point): 15 s (48 k-points) and 17 s (64 k-points) on 4 vCPUs (AMD EPYC).", "HSE06 single point with band energies (10 atoms, 48 k-points, bands at 1 k-point): 21 s on 16 vCPUs (AMD EPYC).", "HSE06 single point, 3 runs (9 k-points, cell with vacuum): from 60 s (20 atoms) to 2.5 min (30 atoms) on 16 vCPUs (AMD EPYC), summing to 5.6 min.", "Together these used 19 vCPU-hours.", "These runs were for 9 cuts of its faces together."]}}